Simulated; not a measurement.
{"formula": "CoOs2F12", "space_group": "P-1", "property": "Mössbauer parameters", "of": {"nucleus": "189Os"}, "method": {"name": "r²SCAN+rVV10", "program": "dft", "known_error": "These runs use the DFT code's usual PAW data, as the ground state did."}, "notes": ["The parameters are for atoms at rest. Velocities are for the γ ray of 36.2 keV. They are calculated without the U, on the structure and in the magnetic order that r²SCAN+U+rVV10 gave. The coupling is eQVzz, for the ground level's tabulated quadrupole moment Q of +860 mb (Stone, IAEA, INDC(NDS)-0833, 2021).", "The hyperfine field rests on the calculated magnetic order, leaves out its orbital and dipolar parts, which can be as large, and isn't given as a value. It has hardly been tested at this nucleus, and may be several times off.", "The isomer shift is against a source of ¹⁸⁹Ir, from the density at the nucleus by a straight line that is fitted to the measured shifts of 5 sites. So few sites, none of them in an alloy, make the known error itself unsure, and three of them are complex ions, which we calculated in salts of our own choice. We haven't compared this nucleus's calculated couplings with measured ones.", "Spin–orbit coupling is left out, which can move the gradients at and beside Os. In our tests it moved some heavy elements' by next to nothing, and Bi's in Bi₂Se₃ by over half.", "The gradients are those of the magnetic state, whose order, uneven filling of the orbitals or slight distortion can give a site a gradient or an asymmetry that the structure's symmetry forbids.", "The gradient at Os depends on how its open d shell is filled, which spin–orbit coupling, left out here, can change. In our tests on four salts of Fe with nearly degenerate d orbitals, the splittings were mostly 1.6 to 3 times too large.", "The remaining notes are on the crystal's structure and ground state.", "With spin–orbit coupling a gap in r²SCAN+U+rVV10 is usually too narrow, so it needn't be nearer the real one than the gap without.", "The magnetic orders were compared without spin–orbit coupling, which is strong on Os, and can change which is lowest.", "r²SCAN+U+rVV10 can choose the wrong magnetic order, or give one to a crystal that really has none."], "caution": "The crystal's structure or ground state is in some doubt; see the notes after the results.", "values": {"sites": {"Os": {"isomer_shift_mm_per_s": 0.29, "quadrupole_coupling_mm_per_s": -0.21, "Vzz_1e21_V_per_m2": -0.3, "asymmetry": 0.7, "Vzz_axis": "at 49° to its shortest bond (to F)", "contact_hyperfine_field_T": null}}}, "structure": {"cell": {"a": 4.933, "b": 5.366, "c": 8.479, "alpha": 74.45, "beta": 89.8, "gamma": 62.81}, "sites": [["Co", "1a", 0, 0, 0], ["Os", "2i", 0.2554, 0.5053, 0.7405], ["F", "2i", 0.0183, 0.2591, 0.1303], ["F", "2i", 0.0275, 0.2611, 0.4461], ["F", "2i", 0.0572, 0.2582, 0.794], ["F", "2i", 0.4451, 0.7386, 0.7071], ["F", "2i", 0.4631, 0.7443, 0.0546], ["F", "2i", 0.4761, 0.7397, 0.3686]], "relaxed_in": "r²SCAN+U+rVV10 (U = 2.3 eV on Co)", "starting_structure": "a guess, made by putting other elements into another crystal's structure, and relaxing or resizing it with learned potentials"}, "ground_state": {"method": "r²SCAN+U+rVV10", "program": "dft", "energy_above_hull_meV_per_atom": 0, "magnetic_order": "antiferromagnetic"}, "notes_on_the_results": {"notes": ["At Os the calculation gives a contact hyperfine field of size 136.7 T.", "By Löwdin's projections in the DFT code, Os's d orbitals hold 5.36 electrons, and dxy + dx²−y² − (dxz + dyz)/2 − dz² is 0.00, with z along the axis of Vzz. These counts move charge from anions to cations, so they compare only between sites with like neighbours, and to about 0.03 electron. A positive imbalance makes Vzz more positive, but uneven p orbitals, which aren't counted, often outweigh it.", "The remaining notes are on the crystal's structure and ground state.", "The electrons with a U may settle in several states, and this is the lowest that a search found in this cell.", "The ground state's band edges weren't searched for again with spin–orbit coupling, so its gap with that may be too wide.", "The crystal has moments on Os, which has no U, and in our tests on such compounds the gap in r²SCAN+U+rVV10 was typically a third of HSE06's."]}, "run_times": {"this_property": ["r²SCAN+rVV10 single point with electric field gradients (30 atoms, 112 k-points, spin-polarised): 58 s on 16 vCPUs (Intel Xeon).", "r²SCAN+rVV10 single point, 3 runs (30 atoms, spin-polarised): from 69 s (30 k-points) to 1.7 min (112 k-points) on 16 vCPUs, summing to 4.5 min.", "Together these used 88 vCPU-minutes."]}}